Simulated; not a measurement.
{"fragment": "Al(CH3CH(CH2)CH3)2(hfac)", "formula": "AlC13H19O2F6", "abbreviations": {"CH3CH(CH2)CH3": "isobutyl, C4H9", "hfac": "hexafluoroacetylacetonate, C5HO2F6"}, "face": "θ-CuAl₂(001)", "about": "Part of a network of reactions for the thermal atomic layer deposition of CuAl2 on itself. The slab was cut from the crystal at rev-vdW-DF2's lattice (a = 6.044, c = 4.870 Å), and is 7.1 Å thick, with its lowest 55% of atoms held and Al outermost. In rev-vdW-DF2 it had the lowest surface energy of 29 endings of 9 low-index faces that aren't polar, each in its smallest cell, at chemical potentials midway between those of the film's equilibria with its two neighbouring solids. In rev-vdW-DF2's tests of this slab with Cl, CO and an adatom, a finer k-mesh than the energies' moved an energy of adsorption by up to 0.07 eV (5.8%), a wider cell (where the site was the same) by 0.02 eV (1.8%), and more held layers by 0.10 eV (8.0%), where the percentages are of those energies' mean size. The film is taken to be this form of the crystal, though it may grow in another, or be amorphous.", "method": "Plane-wave PAW DFT. rev-vdW-DF2 made the structures and vibrations, from starts that learned potentials proposed, and r²SCAN+rVV10, optB88-vdW and RPBE are single points on those structures. optB88-vdW is close kin to rev-vdW-DF2, so their agreement shows little, and RPBE has no dispersion, so it binds large fragments too weakly. A star marks what is adsorbed. Each fragment is alone in its cell on a clean face, where a film that grows is crowded and rough. Energies are electronic, with no zero-point energy unless they say so. The slab is Al80Cu30, with its lowest 60 atoms held, in a cell of 1.83 nm² by 27.5 Å, with a dipole correction. Its k-mesh is 2×2 shifted for structures and 3×3 for energies, which are extrapolated from a Gaussian smearing of 0.2 eV. Each energy had a search for lower electronic states. rev-vdW-DF2's also tested for a magnet, and the other methods have spin only where it found one. Free molecules and solids were relaxed in rev-vdW-DF2 too, in cells and meshes of their own, and each method has one cutoff for them and the slab. Atoms count as bonded within 1.22 times the sum of their covalent radii plus 0.1 Å, and hollows of different stacking aren't told apart. Wavenumbers are with the slab held still, so by the reduced mass the stretch of a bond to one of its atoms is too low, by up to about half where that atom is much the lighter.", "search": "The learned potential PET-MAD relaxed 112 starts, which were made by docking it at random sites. It then tried 96 changes to the lowest. Another learned potential relaxed 144 more starts. DFT relaxed 4 of the proposed structures.", "known_errors": ["Against 9 binding energies of H, O and small molecules on Ru, Rh and Ir, derived from measurements, the mean absolute error was 0.33 eV (29% of the mean size) in rev-vdW-DF2, 0.49 (43%) in r²SCAN+rVV10, 0.33 (29%) in optB88-vdW and 0.29 (25%) in RPBE. In rev-vdW-DF2, all of them were too strong. RPBE's error is mostly that of NH₃ and two alkanes, which it binds too weakly or not at all. In rev-vdW-DF2, 7 differences between them of over 0.2 eV (0.61 on average) were 25% off, and 100% had the right sign. So rev-vdW-DF2 missed our pass mark (0.2 eV and 25%, with differences under 50% off and 85% right in sign). Trends between faces are barely tested. No measured case had a halogen, a precursor or a large ligand, or was on Mo or a compound.", "In all 26 whole reactions that were checked against tabulated enthalpies (of metal halides, carbonyls and RuO₄), all four methods put the way from the gaseous precursor to the film too far uphill, by a mean 1.6 to 1.9 eV a molecule (47% to 57% of the mean size). Their spread doesn't show this error, and how it's shared among the steps is unknown.", "A random 75 early fragments were searched again, about three times as hard and from another seed. In rev-vdW-DF2 that found a state over 0.1 eV lower (3% of a mean formation energy) in 6 of them, by at most 0.8 eV. The larger ones among them had had about 50 to 65 starts on PET-MAD, where later ones have 112."], "first_starts_that_became_something_else_on_PET-MAD": {"Al(CF2C(O)CHC(CF3)O)(CH3CH(CH2)CH3)2* + F*": 21, "Al(CF3C(O)CHC(CF)O)(CH3CH(CH2)CH3)2* + 2 F*": 6, "Al(CH3CH(CH2)CH3)(hfac)* + CH3CH(CH2)CH3*": 5, "Al(CF2C(O)CHC(CF2)O)(CH3CH(CH2)CH3)2* + 2 F*": 4, "others": 10}, "adsorption_energy_eV": {"reaction": "Al(CH3CH(CH2)CH3)2(hfac)(g) → Al(CH3CH(CH2)CH3)2(hfac)*", "rev-vdW-DF2": -2.69, "r²SCAN+rVV10": -2.76, "optB88-vdW": -2.99, "RPBE": -0.43, "range": "2.56 eV, 115% of their mean size (0.30 eV without RPBE)", "signs": "agree"}, "formation_energy_eV": {"reaction": "Al(solid) + 13 CH4(g) + 2 H2O(g) + 6 HF(g) → Al(CH3CH(CH2)CH3)2(hfac)* + 21.5 H2(g)", "rev-vdW-DF2": 10.35, "r²SCAN+rVV10": 11.6, "optB88-vdW": 9.49, "RPBE": 15.8, "range": "6.31 eV, 53% of their mean size (2.11 eV without RPBE)", "signs": "agree"}, "desorption": {"about": "Whole, by detailed balance with an ideal gas, assuming that every collision sticks with no barrier, on 15 sites a nm². It may react sooner. The adsorbate's atoms vibrate harmonically on a rigid slab, with imaginary modes and those under 50 cm⁻¹ raised to that, which understates the entropy of what is loosely bound.", "°C": [200, 300, 400], "rev-vdW-DF2_zero_point_change_on_adsorbing_eV": -0.05, "free_energy_of_adsorption_at_10_Pa_eV": {"rev-vdW-DF2": [-1.09, -0.75, -0.41], "r²SCAN+rVV10": [-1.16, -0.82, -0.49], "optB88-vdW": [-1.39, -1.05, -0.72]}, "log10_rate_constant_per_s": {"rev-vdW-DF2": [-8.0, -3.0, 0.5], "r²SCAN+rVV10": [-8.7, -3.6, -0.1], "optB88-vdW": [-11.2, -5.6, -1.8], "range": [3.2, 2.6, 2.3]}, "unbound_at_this_structure_or_too_weakly_bound_for_a_rate_in": ["RPBE"]}, "in_rev-vdW-DF2": {"bonded": "O to 1 Al (×2); C to 1 Al", "bonds_to_the_slab_Å": {"O28–Al(s)": [1.93], "C29–Al(s)": [2.22], "O33–Al(s)": [1.96]}, "own_bonds_Å": {"Al1–C2": 1.99, "C2–C5": 1.54, "C5–C7": 1.53, "C5–C11": 1.53, "Al1–C15": 1.98, "C15–C18": 1.54, "C18–C20": 1.53, "C18–C24": 1.53, "Al1–O28": 1.9, "O28–C29": 1.46, "C29–C30": 1.47, "C30–C32": 1.36, "Al1–O33": 1.93, "C32–O33": 1.4, "C32–C34": 1.51, "C34–F35": 1.36, "C34–F36": 1.36, "C34–F37": 1.36, "C29–C38": 1.52, "C38–F39": 1.36, "C38–F40": 1.36, "C38–F41": 1.37}, "bader_charge_e": -1.9, "bader_charges_e": {"Al1": 2.35, "C2": -0.69, "C5": 0.08, "C7": 0.01, "C11": 0.02, "C15": -0.67, "C18": 0.09, "C20": 0.03, "C24": 0.02, "O28": -1.39, "C29": 0.01, "C30": -0.04, "C32": 0.42, "O33": -1.41, "C34": 1.73, "F35": -0.64, "F36": -0.62, "F37": -0.65, "C38": 1.69, "F39": -0.65, "F40": -0.63, "F41": -0.64}, "work_function_eV": {"clean": 4.06, "with_it": 4.31}, "largest_move_of_a_slab_atom_Å": 0.5, "wavenumbers_cm-1": "18 31 40 44 48 52 64 70 79 82 84 98 104 107 118 134 154 161 190 197 207 229 242 242 245 273 277 284 287 323 335 348 358 362 385 393 402 412 420 440 465 490 499 534 563 567 599 612 614 619 667 675 685 726 756 789 799 819 845 889 898 919 928 931 939 940 965 995 999 1039 1044 1052 1056 1059 1082 1135 1143 1148 1157 1160 1172 1179 1195 1239 1270 1285 1290 1307 1310 1341 1348 1365 1367 1385 1396 1420 1428 1431 1440 1446 1451 1453 1454 1556 2756 2840 2879 2887 2902 2916 2920 2925 2927 2963 2978 2980 2984 2988 2990 2994 3001 3009 3082", "poses_and_their_eV_above_it_on_the_structures_mesh": [["O to 1 Al (×2); C to 1 Al", 0.0], ["C to 1 Al (×2); O to 1 Al", 0.16], ["C to 1 Al (×2); O to 1 Al", 0.19]], "structure_Å": "Al1 0.00 0.00 3.20; C2 -1.53 -1.26 3.00; H3 -1.37 -1.94 3.87; H4 -1.51 -1.96 2.14; C5 -2.95 -0.66 3.14; H6 -3.20 -0.18 2.16; C7 -3.05 0.44 4.20; H8 -2.40 1.30 3.97; H9 -4.08 0.81 4.27; H10 -2.76 0.06 5.19; C11 -4.00 -1.74 3.39; H12 -3.94 -2.54 2.63; H13 -5.02 -1.33 3.37; H14 -3.83 -2.21 4.37; C15 0.39 0.34 5.11; H16 1.38 0.79 5.28; H17 -0.33 1.11 5.45; C18 0.24 -0.91 6.00; H19 -0.81 -1.27 5.92; C20 0.49 -0.57 7.48; H21 1.52 -0.21 7.62; H22 0.35 -1.45 8.12; H23 -0.19 0.22 7.82; C24 1.15 -2.05 5.56; H25 2.21 -1.77 5.65; H26 0.99 -2.95 6.17; H27 0.99 -2.34 4.50; O28 1.54 -0.32 2.13; C29 2.61 0.67 2.26; C30 2.14 1.98 2.71; H31 2.90 2.65 3.13; C32 0.87 2.47 2.63; O33 -0.22 1.68 2.26; C34 0.50 3.75 3.35; F35 1.46 4.70 3.20; F36 0.36 3.55 4.69; F37 -0.68 4.26 2.93; C38 3.73 0.14 3.15; F39 4.11 -1.12 2.79; F40 3.45 0.08 4.47; F41 4.83 0.95 3.04; Al(s) 1.43 -0.84 0.28; Al(s) 3.55 1.18 0.31; Al(s) -0.68 1.57 0.36"}, "run_times": ["a search for a fragment's poses with the learned potential PET-MAD (151 atoms): 1,744 s on 16 vCPUs (AMD EPYC).", "relaxations with a learned potential, and not DFT (151 atoms): 52 s on one shared H100.", "rev-vdW-DF2 relaxation of a slab, 5 runs (110 to 151 atoms): 31 to 987 s each on 16 vCPUs (AMD EPYC, Intel Xeon).", "rev-vdW-DF2 single point on a slab, with a search for lower electronic states, 3 runs (110 to 151 atoms): 26 to 293 s each on 16 vCPUs (AMD EPYC).", "r²SCAN+rVV10 single point on a slab, with a search for lower electronic states, 2 runs (110 to 151 atoms): 165 to 313 s each on 16 vCPUs (AMD EPYC).", "optB88-vdW single point on a slab, with a search for lower electronic states, 2 runs (110 to 151 atoms): 61 to 82 s each on 16 vCPUs (AMD EPYC).", "RPBE single point on a slab, with a search for lower electronic states, 2 runs (110 to 151 atoms): 47 to 163 s each on 16 vCPUs (AMD EPYC, Intel Xeon).", "rev-vdW-DF2 force constants of an adsorbate by finite differences in the DFT code, 7 runs (151 atoms): 765 to 3,071 s each on 16 vCPUs (AMD EPYC, Intel Xeon)."]}